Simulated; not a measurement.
{"formula": "Gd4Zr3O12", "space_group": "P1", "property": "surface energy and band edges", "of": {"face": "(2 1 -3)", "terminations": ["Gd4Zr3O9, with 3 O at 0.37 Å beneath it as cut", "3 O, with Gd4Zr3O9 at 0.37 Å beneath it as cut"]}, "method": {"name": "r²SCAN on a slab, with HSE06 for the band edges that are marked so", "program": "dft", "known_error": "Magnets with a gap are untested, and on ten faces of other crystals ionisation energies were on average 0.8 eV too low in r²SCAN and 0.4 eV off in HSE06, and up to 1.7 and 1.1 too low."}, "notes": ["The slab was started in the crystal's magnetic order, and no other was tried at the face.", "The band edges are the crystal's own, and leave out the face's states in the gap, which either side may hold.", "The moments are sizes, for each element's outermost atoms, however deep those lie. Each is within a sphere whose radius is about 0.4 of its atom's shortest bond, so a change in that bond at the face changes the value by that alone.", "The cut breaks 9.4 Gd–O (2.24 to 2.68 Å) and 8.0 Zr–O (2.06 to 2.57 Å) bonds per nm², for the two new faces together.", "The slab's two sides differ, so its energy and stress are their means, and any pair of numbers is in the order of the terminations.", "The slab's atoms weren't shaken in DFT, so any distortion that orders the orbitals at the face may have been missed. In our tests with a U on six faces whose ions have a choice of orbitals, shaking lowered two surface energies, by 12 and 23%.", "The slab is bare and stoichiometric. A learned potential (PET-OMat, with Tb for Gd) chose its cut and starting positions, from which r²SCAN relaxed it, with its middle held. A reconstruction may have been missed.", "The remaining notes are on the crystal's structure and ground state.", "The gap in r²SCAN is typically 20 to 30% too narrow, by our tests.", "r²SCAN can choose the wrong magnetic order, or give one to a crystal that really has none."], "caution": "Some of these results are doubtful; see the notes after them.", "values": {"mean_surface_energy_J_per_m2": 1.28, "ionisation_energy_eV": [5.77, 5.65], "electron_affinity_eV": [1.32, 1.2], "ionisation_energy_hse06_eV": [6.57, 6.43], "electron_affinity_hse06_eV": [0.84, 0.7], "filled_surface_states_above_valence_top_eV": 0.4, "mean_tensile_surface_stress_averaged_over_directions_N_per_m": 1.0, "outer_atoms_move_out_from_slab_middle_A": [{"O": {"least": -0.12, "greatest": 0.62}, "Zr": {"least": -0.33, "greatest": -0.06}, "Gd": {"least": -0.12, "greatest": 0.07}}, {"O": {"least": -0.27, "greatest": -0.1}}], "moment_within_spheres_of_topmost_atoms_μB": [{"Gd": 6.8}, {"Gd": 6.8}], "their_moment_within_spheres_in_the_crystal_μB": [{"Gd": 6.83}, {"Gd": 6.83}]}, "structure": {"cell": {"a": 6.436, "b": 6.451, "c": 6.45, "alpha": 98.64, "beta": 99.85, "gamma": 99.16}, "sites": [["Gd", "1a", 0, 0, 0], ["Gd", "1a", 0.0926, 0.558, 0.254], ["Gd", "1a", 0.5329, 0.3015, 0.1723], ["Gd", "1a", 0.6974, 0.8347, 0.4734], ["Zr", "1a", 0.2514, 0.0898, 0.5564], ["Zr", "1a", 0.3866, 0.6921, 0.8578], ["Zr", "1a", 0.7775, 0.3944, 0.7242], ["O", "1a", 0.0728, 0.6033, 0.895], ["O", "1a", 0.2147, 0.2568, 0.302], ["O", "1a", 0.322, 0.7774, 0.5518], ["O", "1a", 0.3385, 0.0048, 0.9349], ["O", "1a", 0.4441, 0.3763, 0.7714], ["O", "1a", 0.4631, 0.6404, 0.1716], ["O", "1a", 0.5698, 0.1387, 0.4783], ["O", "1a", 0.7074, 0.7452, 0.8079], ["O", "1a", 0.8141, 0.5067, 0.4468], ["O", "1a", 0.8194, 0.2851, 0.0212], ["O", "1a", 0.9794, 0.1396, 0.6794], ["O", "1a", 0.988, 0.8807, 0.3076]], "relaxed_in": "r²SCAN", "starting_structure": "a guess, made by putting other elements into another crystal's structure, and relaxing or resizing it with learned potentials", "slab": {"atoms": 171, "thickness_A": 16.7, "surface_cell": {"a": 9.2, "b": 15.31, "gamma": 102.2}}}, "ground_state": {"method": "r²SCAN", "program": "dft", "energy_above_hull_meV_per_atom": 10, "magnetic_order": "ferrimagnetic"}, "notes_on_the_results": {"notes": ["Relaxing forms new Gd–O bonds of 2.32 Å in place of severed ones.", "It moves O atoms by up to 2.0 Å, so the values are of a face that has rearranged, and may no longer end as it was cut.", "The remaining notes are on the crystal's structure and ground state.", "The crystal lies 10 meV per atom above another structure of this formula, one built by analogy with a form of Y₄Zr₃O₁₂, in space group P-1.", "Its opposed Gd moments are equal, as in an antiferromagnet, and it counts as ferrimagnetic only because no symmetry relates their sites."]}, "run_times": {"this_property": ["The learned potential PET-OMat, first guess at the structure, which DFT may not use (19 atoms): 15 s on 4 vCPUs (Intel Xeon).", "The learned potential PET-OMat, screening and relaxations of candidate slabs, 9 runs: from 8 s (at most 96 atoms) to 5.0 min (at most 96 atoms, 16 faces) on 16 vCPUs, summing to 13 min.", "r²SCAN single point, 15 runs (spin-polarised): from 24 s (19 atoms, 78 k-points) to 23 min (171 atoms, 6 k-points, cell with vacuum) on 16 vCPUs, summing to 82 min.", "r²SCAN single point, 2 runs (171 atoms, 24 k-points, spin-polarised, cell with vacuum): 28 to 37 min each on 32 vCPUs (Intel Xeon).", "r²SCAN relaxation in a fixed cell, 2 runs (4 k-points, spin-polarised, cell with vacuum, 6 steps): 6.5 min (114 atoms) and 10 min (171 atoms) on 16 vCPUs (Intel Xeon).", "r²SCAN single point with band energies, 2 runs (spin-polarised): 17 s (19 atoms, 36 k-points, bands at 1 k-point) and 12 min (171 atoms, 6 k-points, bands at 14 k-points, cell with vacuum) on 16 vCPUs.", "r²SCAN single point with band energies (19 atoms, 3×3×3 k-mesh, bands at 1 k-point, spin-polarised): 47 s on 4 vCPUs (Intel Xeon).", "HSE06 single point with band energies (19 atoms, 3×3×3 k-mesh, bands at 4 k-points, spin-polarised): 81 s on 16 vCPUs (AMD EPYC).", "HSE06 single point (114 atoms, 2 k-points, spin-polarised, cell with vacuum): 5.1 min on 16 vCPUs (AMD EPYC).", "Together these used 70 vCPU-hours.", "These runs were for 5 cuts of its faces together."]}}